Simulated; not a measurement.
{"formula": "Zn2TeSe", "space_group": "I-42d", "property": "electric field gradients and quadrupole couplings", "method": {"name": "r²SCAN+rVV10", "program": "dft", "known_error": "In our tests on 74 crystals, 83 quadrupole couplings of various elements lay typically 10% from the measured ones, and within 25% four times in five, though small ones can be far off."}, "notes": ["The gradients are for atoms at rest. Vzz is the tensor's principal value of largest size. A coupling is the size of eQVzz/h, for the isotope's tabulated quadrupole moment Q (Stone, IAEA, INDC(NDS)-0833, 2021).", "Spin–orbit coupling is left out, which can move the gradients at and beside Te. In our tests it moved some heavy elements' by next to nothing, and Bi's in Bi₂Se₃ by over half.", "The remaining notes are on the crystal's structure and ground state.", "The gap in r²SCAN+rVV10 is typically 20 to 30% too narrow, by our tests.", "With spin–orbit coupling a gap in r²SCAN+rVV10 is usually too narrow, so it needn't be nearer the real one than the gap without."], "caution": "The crystal's structure or ground state is in some doubt; see the notes after the results.", "values": {"sites": {"Zn": {"Vzz_1e21_V_per_m2": -0.55, "asymmetry": 0.49, "Vzz_axis": "at 33° to its shortest bond (to Se)", "isotope": "67Zn", "quadrupole_coupling_size_MHz": 1.62, "highest_NQR_line_MHz": 0.465}, "Te": {"Vzz_1e21_V_per_m2": -2.7, "asymmetry": 0.0}, "Se": {"Vzz_1e21_V_per_m2": 1.93, "asymmetry": 0.0}}}, "structure": {"cell": {"a": 5.86, "c": 11.714}, "sites": [["Zn", "8d", 0.2739, 0.25, 0.125], ["Te", "4a", 0, 0, 0], ["Se", "4b", 0, 0, 0.5]], "relaxed_in": "r²SCAN+rVV10", "starting_structure": "a calculated one from the Alexandria database"}, "ground_state": {"method": "r²SCAN+rVV10", "program": "dft", "energy_above_hull_meV_per_atom": 14, "magnetic_order": "none"}, "notes_on_the_results": {"notes": ["The remaining notes are on the crystal's structure and ground state.", "Learned potentials relaxed some other structures of this formula and put them higher, and DFT didn't calculate them, so one may still be lower."]}, "run_times": {"this_property": ["r²SCAN+rVV10 single point with electric field gradients (8 atoms, 200 k-points): 13 s on 4 vCPUs (AMD EPYC)."]}}